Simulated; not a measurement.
{"formula": "Sr2ScMoO6", "space_group": "C2/m", "property": "electric field gradients and quadrupole couplings", "method": {"name": "r²SCAN+U (U = 2.7 eV on Mo)", "program": "dft", "known_error": "In our tests on 74 crystals, none a known magnet or with a U, 83 quadrupole couplings lay typically 10% from the measured ones, but small ones can be far off, and in four salts with nearly degenerate d orbitals Fe's Mössbauer splittings were mostly 1.6 to 3 times too large."}, "notes": ["The gradients are for atoms at rest. Vzz is the tensor's principal value of largest size. A coupling is the size of eQVzz/h, for the isotope's tabulated quadrupole moment Q (Stone, IAEA, INDC(NDS)-0833, 2021). A site's number counts its element's sites in the structure's order.", "The gradients are those of the magnetic state, whose order, uneven filling of the orbitals or slight distortion can give a site a gradient or an asymmetry that the structure's symmetry forbids. Where it makes a site's atoms differ, the largest is given. An NQR line leaves out the hyperfine field of that order, which would split it.", "The remaining notes are on the crystal's structure and ground state.", "The gap in r²SCAN+U may be too narrow, but a U on Mo or W can also open a gap in a crystal that is really a metal.", "r²SCAN+U can choose the wrong magnetic order, or give one to a crystal that really has none.", "A U can give moments to a compound with one d electron that really has none, as it does the metal SrVO₃, and VO₂, whose ions really pair."], "caution": "Some of these results are doubtful; see the notes after them.", "values": {"sites": {"Sr": {"Vzz_1e21_V_per_m2": -2.44, "asymmetry": 0.46, "isotope": "87Sr", "quadrupole_coupling_size_MHz": 18.0, "highest_NQR_line_MHz": 2.95}, "Sc": {"Vzz_1e21_V_per_m2": 1.76, "asymmetry": 0.43, "Vzz_axis": "towards a neighbouring O", "isotope": "45Sc", "quadrupole_coupling_size_MHz": 9.38, "highest_NQR_line_MHz": 1.97}, "Mo": {"Vzz_1e21_V_per_m2": 6.8, "asymmetry": 0.18, "isotope": "95Mo", "quadrupole_coupling_size_MHz": 3.62, "highest_NQR_line_MHz": 1.08}, "O1": {"Vzz_1e21_V_per_m2": -0.59, "asymmetry": 0.93, "isotope": "17O", "quadrupole_coupling_size_MHz": 0.363, "highest_NQR_line_MHz": 0.097}, "O2": {"Vzz_1e21_V_per_m2": -2.63, "asymmetry": 0.88, "isotope": "17O", "quadrupole_coupling_size_MHz": 1.63, "highest_NQR_line_MHz": 0.438}}}, "structure": {"cell": {"a": 9.751, "b": 5.711, "c": 5.735, "beta": 126.01}, "sites": [["Sr", "4i", 0.2494, 0, 0.7417], ["Sc", "2a", 0, 0, 0], ["Mo", "2d", 0, 0.5, 0.5], ["O", "4i", 0.263, 0, 0.2002], ["O", "8j", 0.0342, 0.2542, 0.289]], "relaxed_in": "r²SCAN+U (U = 2.7 eV on Mo)", "starting_structure": "a calculated one from the Alexandria database"}, "ground_state": {"method": "r²SCAN+U", "program": "dft", "energy_above_hull_meV_per_atom": 0, "magnetic_order": "antiferromagnetic"}, "notes_on_the_results": {"notes": ["Where the asymmetry is near 1, Vzz's sign and axis say little.", "The remaining notes are on the crystal's structure and ground state.", "In its magnetic order, a distortion strains the crystal by up to 0.3% and shifts atoms by up to 0.06 Å, which is averaged out in the structure that is given.", "The electrons with a U may settle in several states, and this is the lowest that a search found in this cell."]}, "run_times": {"this_property": ["r²SCAN+U single point with electric field gradients (20 atoms, 192 k-points, spin-polarised): 86 s on 16 vCPUs (AMD EPYC)."]}}